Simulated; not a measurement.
{"formula": "C16H23N3O5", "space_group": "P1", "property": "Bader charges", "method": {"name": "r²SCAN+rVV10, with Bader's analysis of the density", "program": "our DFT code", "known_error": "In our tests on over 100 crystals, our DFT code's and VASP's mean charges of an element differed by 0.01 e in the median, and by about 0.3 e at most, in perchlorates, where our DFT code's match a calculation with all the electrons."}, "notes": ["Sites are numbered by element in the order of the structure's list, and are given only where an element's atoms differ by 0.05 e or more.", "A Bader charge is not an oxidation state: in a salt it's usually smaller, and in an alloy it also counts how the atoms share the space.", "Our own script averages the atoms' charges, and gives any maximum of the density on a bond between two like atoms of a non-metal or metalloid to those atoms.", "The remaining notes are on the crystal's structure and ground state.", "In a crystal of molecules, the gap in r²SCAN+rVV10 was typically 35 to 45% narrower than by G₀W₀ in our tests."], "values": {"mean_charges_e": {"C": 0.41, "H": 0.11, "O": -1.2, "N": -1.0}, "charges_of_unlike_sites_e": {"C1": -0.03, "C2": 0.0, "C3": 0.47, "C4": -0.02, "C5": -0.03, "C6": 2.15, "C7": -0.01, "C8": 0.51, "C9": 0.52, "C10": -0.03, "C11": 0.38, "C12": 1.53, "C13": 0.45, "C14": 0.67, "C15": -0.03, "C16": -0.03, "H1": 0.06, "H2": 0.64, "H3": 0.02, "H4": 0.0, "H5": 0.04, "H6": 0.09, "H7": 0.09, "H8": 0.02, "H9": 0.03, "H10": 0.05, "H11": 0.52, "H12": 0.05, "H13": 0.48, "H14": 0.03, "H15": 0.09, "H16": 0.05, "H17": 0.05, "H18": 0.0, "H19": 0.05, "H20": 0.06, "H21": 0.04, "H22": 0.0, "H23": 0.04, "O1": -1.27, "O2": -1.15, "O3": -1.2, "O4": -1.16, "O5": -1.24, "N1": -1.27, "N2": -0.92, "N3": -0.8}, "mean_basin_volumes_Å3": {"C": 8.6, "H": 6.0, "O": 15.8, "N": 13.6}}, "structure": {"cell": {"a": 5.285, "b": 5.594, "c": 14.055, "alpha": 80.27, "beta": 83.21, "gamma": 76.45}, "sites": [["C", "1a", 0, 0, 0], ["C", "1a", 0.007, 0.8815, 0.6069], ["C", "1a", 0.1087, 0.1661, 0.0522], ["C", "1a", 0.1461, 0.0897, 0.7227], ["C", "1a", 0.2122, 0.6768, 0.629], ["C", "1a", 0.2197, 0.8561, 0.1953], ["C", "1a", 0.2803, 0.3101, 0.9819], ["C", "1a", 0.3469, 0.8823, 0.7454], ["C", "1a", 0.3586, 0.3128, 0.32], ["C", "1a", 0.3804, 0.6752, 0.6978], ["C", "1a", 0.393, 0.5673, 0.3344], ["C", "1a", 0.6299, 0.5283, 0.3923], ["C", "1a", 0.7063, 0.6931, 0.8394], ["C", "1a", 0.8155, 0.882, 0.541], ["C", "1a", 0.8949, 0.3415, 0.1045], ["C", "1a", 0.9798, 0.089, 0.6539], ["H", "1a", 0.1266, 0.2492, 0.7594], ["H", "1a", 0.1061, 0.2324, 0.4242], ["H", "1a", 0.1594, 0.8657, 0.969], ["H", "1a", 0.1643, 0.4348, 0.9268], ["H", "1a", 0.2036, 0.3372, 0.272], ["H", "1a", 0.236, 0.5162, 0.5924], ["H", "1a", 0.2179, 0.6565, 0.3759], ["H", "1a", 0.3666, 0.4206, 0.0207], ["H", "1a", 0.4351, 0.1827, 0.9456], ["H", "1a", 0.5354, 0.5136, 0.7145], ["H", "1a", 0.4898, 0.8792, 0.4322], ["H", "1a", 0.5409, 0.208, 0.2884], ["H", "1a", 0.6054, 0.7714, 0.2225], ["H", "1a", 0.6322, 0.5252, 0.8664], ["H", "1a", 0.6532, 0.0437, 0.5327], ["H", "1a", 0.7963, 0.7434, 0.8966], ["H", "1a", 0.766, 0.241, 0.1528], ["H", "1a", 0.7786, 0.4726, 0.051], ["H", "1a", 0.8502, 0.661, 0.7777], ["H", "1a", 0.8268, 0.2518, 0.6348], ["H", "1a", 0.8675, 0.9034, 0.0484], ["H", "1a", 0.8929, 0.1146, 0.9404], ["H", "1a", 0.9778, 0.449, 0.1458], ["O", "1a", -0.0037, 0.8288, 0.2177], ["O", "1a", 0.2965, 0.0132, 0.1195], ["O", "1a", 0.2964, 0.1778, 0.4114], ["O", "1a", 0.4992, 0.8996, 0.8139], ["O", "1a", 0.7979, 0.3341, 0.3948], ["N", "1a", 0.4289, 0.7291, 0.2436], ["N", "1a", 0.6339, 0.7169, 0.4397], ["N", "1a", 0.8337, 0.6969, 0.4955]], "relaxed_in": "r²SCAN+rVV10", "starting_structure": "a measured one from the Crystallography Open Database"}, "ground_state": {"method": "r²SCAN+rVV10", "program": "our DFT code", "energy_above_hull_meV_per_atom": 186, "magnetic_order": "none"}, "run_times": {"this_property": ["Our DFT code, r²SCAN+rVV10 single point with Bader charges (47 atoms, 120 k-points): 18 s on 16 vCPUs (AMD EPYC)."]}}